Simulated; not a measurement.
{"formula": "DyNi2B2", "space_group": "C2/c", "property": "optical response and colour of a metal", "method": {"name": "r²SCAN", "program": "our DFT code", "known_error": "In our tests on 21 metals, its reflectance near 633 nm missed the measured one by 4 percentage points in the median, but by 19 to 28 in copper, TiN and AuAl₂, and in an earlier test by 38 in VN."}, "notes": ["The spectrum is that of independent particles, without local fields or spin–orbit coupling. The free electrons' damping isn't calculated, but taken as 0.1 eV. The transitions between bands are smeared by 0.1 eV, and their lifetimes, which would smooth peaks and dips, are left out.", "A reflectance is a flat surface's at normal incidence, and the colour is that of its mirror reflection in daylight. They and ε are means over polarisations. The film is free-standing and has that mean ε, and the sunlight is AM1.5G. The sphere is far smaller than the wavelength, and a value for a range is a mean over photon energy.", "The 4f electrons of Dy are held in the core, so every transition from or to them is missing.", "The lowest plasmon is taken as the first energy at which ε₁ rises through zero with an ε₂ under 2, or under 5 if that zero is sharp. The strongest peak of energy loss can lie far higher. Over 8 eV ε₁ often grazes zero, so the plasmon can be many eV wide, and another zero could have counted. Its energy hasn't been tested against measurement.", "The remaining notes are on the crystal's structure and ground state.", "Dy is calculated as trivalent, with its 4f electrons held in the core, so their moment and levels are left out. Its PAW file is pslibrary's, regenerated with an added f projector that was set by agreement with VASP."], "structure": {"cell": {"a": 8.361, "b": 5.254, "c": 6.798, "beta": 126.92}, "sites": [["Dy", "4e", 0, 0.1196, 0.25], ["Ni", "8f", 0.1253, 0.4054, 0.7002], ["B", "8f", 0.1707, 0.326, 0.0259]], "relaxed_in": "r²SCAN", "starting_structure": "a calculated one from the Materials Project"}, "values": {"unscreened_plasma_energy_of_free_electrons_eV": 3.48, "least_unscreened_plasma_energy_over_polarisations_eV": 2.67, "polarisation_of_plasmon_and_onset": "in the direction in which the crystal conducts best", "lowest_plasmon_eV": 16.89, "interband_onset_eV": null, "reflectance_percent": {"450 nm": 44, "550 nm": 52, "633 nm": 51, "650 nm": 52}, "permittivity_at_633_nm": {"ε1": -0.48, "ε2": 15}, "interband_ε2": {"0.5 eV": 58, "0.75 eV": 40, "1 eV": 31, "1.25 eV": 23, "1.5 eV": 22, "2 eV": 15, "3 eV": 11, "5 eV": 6.4}, "plasmonic_quality_−ε1/ε2_at_633_nm": 0.03, "colour_CIELAB": {"L*": 76, "a*": -3, "b*": 6, "C*": 6}, "sunlight_absorbed_by_an_opaque_piece_percent": 44, "daylight_through_a_10_nm_film_percent": 29, "width_of_hyperbolic_range_eV": 0.0, "absorption_of_a_small_sphere_in_water_um2_per_um3": {"400 to 700 nm": 19, "700 to 1350 nm": 6.1}, "mean_interband_ε2_from_800_to_2500_nm": 33}, "ground_state": {"method": "r²SCAN", "program": "our DFT code", "energy_above_hull_meV_per_atom": 0, "magnetic_order_without_4f_moments": "none"}, "notes_on_the_results": {"notes": ["The free electrons' plasma energy is 3.48 eV (4.0 along b, 3.6 at 16° from a and 2.7 at 53° from c). The plasmon is given for light polarised in the direction in which the crystal conducts best. That polarisation's ε₁ first rises through zero at 2.49 eV, but with an ε₂ of 10 that is too damped to count as a plasmon. The lowest zero that is sharp, or has little loss, is the plasmon at 16.89 eV.", "For light polarised in the direction in which the crystal conducts best, the ε₂ of the transitions between bands is already over 1 at 0.3 eV, the lowest energy that is looked at, so no onset is given. A clear window, in which it stays under 1 just above the plasmon, is looked for only where the plasmon lies under 5 eV.", "At 633 nm, by axis, ε is −4.6 + 15i at 24° from a, −1.5 + 12i along b and 4.8 + 18i at 61° from c. Depending on the polarisation, the reflectance runs from 48 to 56%, a contrast of 7 points by the unrounded values.", "The absorption of a small sphere of it in water has no strong, clear peak between 0.5 and 5 eV, but rises to 52 μm² per μm³ by 5 eV. The sphere's plasmon needs ε₁ near −3.5 and a small ε₂.", "From 5.52 eV to 8 eV, the highest that is looked at, ε₁ is negative for one polarisation and positive for another, and that is the widest of several such stretches. But to count as hyperbolic it has to be larger in size than ε₂ in both, and no such range is 0.05 eV wide. Within that stretch it comes nearest at 7.36 eV, where ε is −1.1 + 5.5i at 25° from c and 1.2 + 6.1i along b."]}, "run_times": {"this_property": ["Our DFT code, r²SCAN single point with independent-particle optics (10 atoms, 480 k-points, 69 empty bands): 52 min on 4 vCPUs (AMD EPYC)."]}}